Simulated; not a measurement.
{"formula": "TiOsGe", "space_group": "Ima2", "property": "plasma frequency and Fermi velocity", "method": {"name": "r²SCAN", "program": "The DFT code and BoltzTraP2 26.3.1", "known_error": "In our tests on 28 metals, its plasma frequencies missed the measured ones by 13% in the median and were mostly too high, most of all in the magnets Fe and FeSn, at 1.7 and 2.6 times the measured."}, "notes": ["BoltzTraP2 interpolated the bands from 129 irreducible k-points. The sums over the Fermi surface are at 300 K, without spin–orbit coupling. The plasma frequency is Drude's, unscreened. All electrons are taken to have one mean free path λ, which isn't calculated. Correlations that make electrons heavier are left out."], "values": {"plasma_frequency_eV": 1.57, "rms_fermi_velocity_1e5_m_per_s": 2.28, "resistivity_times_mean_free_path_1e-16_ohm_m2": 50.7, "lowest_plasma_frequency_eV": 1.19, "highest_plasma_frequency_eV": 2.05, "resistivity_times_mean_free_path_along_best_axis_1e-16_ohm_m2": 31.1, "resistivity_times_mean_free_path_along_worst_axis_1e-16_ohm_m2": 79.1}, "structure": {"cell": {"a": 7.227, "b": 11.333, "c": 6.577}, "sites": [["Ti", "4b", 0.25, 0.0008, 0], ["Ti", "4b", 0.25, 0.2294, 0.3445], ["Ti", "4b", 0.25, 0.6948, 0.881], ["Os", "4a", 0, 0, 0.3305], ["Os", "8c", 0.0414, 0.6262, 0.2081], ["Ge", "4b", 0.25, 0.0387, 0.5895], ["Ge", "8c", 0.0065, 0.6671, 0.5801]], "relaxed_in": "r²SCAN", "starting_structure": "a calculated one from the Materials Project"}, "ground_state": {"method": "r²SCAN", "program": "dft", "energy_above_hull_meV_per_atom": 0, "magnetic_order": "none"}, "notes_on_the_results": {"notes": ["The plasma frequency is 2.05 eV along a, 1.33 along b and 1.19 along c, with a root mean square of 1.57. On their own k-mesh, these sums have 0.27 states per eV and atom at the Fermi level.", "The resistivity times λ is 31.1 × 10⁻¹⁶ Ω m² along a, 69.5 along c and 79.1 along b, with a harmonic mean of 50.7."]}, "run_times": {"this_property": ["r²SCAN single point with band energies, 3 runs (18 atoms, 180 k-points): from 18 s (bands at 54 k-points) to 94 s (bands at 320 k-points) on 16 vCPUs (AMD EPYC), summing to 2.6 min.", "BoltzTraP2, band interpolation and Boltzmann transport, 2 runs (18 atoms, 7 bands): 3 s (54 irreducible k-points) and 4 s (129 irreducible k-points) on 4 vCPUs (AMD EPYC).", "Together these used 42 vCPU-minutes."]}}